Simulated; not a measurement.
{"formula": "CrVS3", "space_group": "R-3", "property": "band gap and magnetic moments under pressure", "method": {"name": "r²SCAN, from cells of slightly less and more volume with the shape and atoms relaxed, at 0 K", "program": "dft", "known_error": "In our tests of r²SCAN on nine mostly stiff crystals without moments, the gap's dE/d ln V was on average 1.0 eV from the measured one and its dE/dP 7 meV per GPa, though a soft crystal's error per GPa can be many times that, and those tests say nothing of a magnet's slopes."}, "notes": ["The remaining notes are on the crystal's structure and ground state.", "r²SCAN can choose the wrong magnetic order, or give one to a crystal that really has none."], "caution": "The crystal's structure or ground state is in some doubt; see the notes after the results.", "values": {"gap_slope_with_pressure_meV_per_GPa": -11.6, "gap_slope_with_log_volume_eV": 1.1, "least_direct_gap_slope_with_log_volume_eV": 1.1, "log_moment_slope_with_log_volume": 0.56, "hydrostatic_bulk_modulus_GPa": 94.8}, "structure": {"cell": {"a": 5.99, "c": 16.458}, "sites": [["Cr", "6c", 0, 0, 0.1583], ["V", "6c", 0, 0, 0.3402], ["S", "18f", -0.0153, 0.3344, 0.5822]], "relaxed_in": "r²SCAN", "starting_structure": "a calculated one from the Alexandria database"}, "ground_state": {"method": "r²SCAN", "program": "dft", "energy_above_hull_meV_per_atom": 31, "band_gap_eV": 0.52, "magnetic_order": "antiferromagnetic"}, "notes_on_the_results": {"notes": ["With 2% less and more volume (steps of 0.02 in ln V), and the shape and atoms relaxed, in the same magnetic order, the pressure changes by +1.97 and −1.83 GPa, which is a bulk modulus of 94.8 GPa. Each 1% of volume changes a by 0.37% and c by 0.26%.", "The r²SCAN gap changes by −22 meV when squeezed and by +22 meV when stretched, so dE/d ln V is 1.10 eV and dE/dP is −11.6 meV per GPa.", "The least direct gap changes by −23 meV when squeezed and by +21 meV when stretched, so its dE/d ln V is 1.10 eV and its dE/dP is −11.6 meV per GPa.", "The integral of the spin density's size, which is 1.06 μB per atom, changes by −1.15% when squeezed and by +1.10% when stretched, so d ln m/d ln V is 0.56.", "The remaining notes are on the crystal's structure and ground state.", "Another structure of this formula, one from Alexandria in space group P2_1/m, lies 20 meV per atom below the crystal.", "In its magnetic order, a distortion strains the crystal by up to 1.6% and shifts atoms by up to 0.08 Å, which is averaged out in the structure that is given.", "Without a U, the gap in r²SCAN of a compound with moments on an open d shell can be several times too narrow."]}, "run_times": {"this_property": ["r²SCAN relaxation in a fixed cell, 11 runs (20 atoms, 120 k-points, spin-polarised): from 39 s (5 steps) to 89 s (4 steps) on 16 vCPUs, summing to 12 min.", "r²SCAN single point with band energies, 3 runs (20 atoms, 120 k-points, bands at 97 k-points, spin-polarised): 27 to 69 s each on 16 vCPUs, summing to 2.3 min.", "Together these used 3.9 vCPU-hours."]}}